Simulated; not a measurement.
{"material": "HfNi₂Si₂ on InAlP₂(001)", "family": "metallic compounds on III–V and II–VI semiconductors", "design": {"semiconductor": "InAlP2", "face": "(001)", "contact": "HfNi2Si2"}, "name": "HfNi₂Si₂ on InAlP₂(001)", "semiconductor": "InAlP2", "semiconductor_face": "(001)", "contact": "HfNi2Si2", "contact_structure": "relaxed from COD 1539240", "contact_space_group": "I4/mmm", "spin": "none, so any magnetic order is left out", "terminating_element": null, "segregated_element": null, "method": "Periodic cells of alternating semiconductor and contact, each with two interfaces and its own orientation of the contact, which takes the strain. The learned potential PET-MAD chose each cell's endings and arrangement. Our DFT code then relaxed all but the semiconductor's middle in r²SCAN (PAW, 480 eV). A barrier joins r²SCAN's Fermi level to the bulk's HSE06 band edges through the electrostatic potential in that middle, with spin–orbit coupling in the valence edge. It and the interface energy are means of the cell's two interfaces. The interface energy is against the bulk semiconductor and the strained contact, whose strain energy is the learned potential's, at the chemical potentials given, which are in the middle of any range that is left free, and against the pure element for any added atoms. That with no reservoir has each cell at the potentials that favour it least, of those that the two crystals allow with the difference between the two mixed elements held as given. A relaxation has settled once its forces are under 0.12 eV/Å and the next step promises under 0.03 eV, or once they are under 0.35 eV/Å and two steps have gained under 0.03 eV.", "check_against_measurements": {"summary": "This method failed its comparison with measurements on such contacts. Against 47 published barriers of cleanly laid contacts on III–V crystals, nearly all pure metals and two on an antimony-covered face, it was 0.30 eV off (root mean square), and 0.19 eV too low on average. The difference between two contacts on one crystal was 0.22 eV off, which is worse than the 0.17 eV of predicting none, though the difference between two semiconductors under one metal did beat that. These compounds, the ordered alloys and interface energies are unchecked. So these values are this method's, and aren't known to be a real contact's.", "properties": {}}, "notes": ["with one cell, the barrier is that of the arrangement found, and another search could give a different one", "every interface is clean and at 0 K; the search lets the outer 3 to 4 Å of each crystal mix, which for a reactive metal can take up most or all of the contact, as that may be only 11 Å thick", "the search is short and can miss the lowest arrangement, and the barriers have no image lowering or band bending", "the k-mesh is shifted to leave out the zone's centre, so states at a band's very edge aren't sampled; a negative barrier means that the Fermi level lies in the band, and its size is rough", "VASP supplied the band edges' small steps from the k-mesh to the true extrema, and the spin–orbit shift", "the two mixed elements' chemical potentials differ as the energies of formation of InP and AlP do, or as nearly as the contact allows", "InAlP₂ is an ordered crystal, which stands for the alloy with equal parts"], "caution": "Some of these results are doubtful; see the notes after them.", "electron_barrier_eV": 1.06, "hole_barrier_eV": 1.17, "hse06_band_gap_eV": 2.23, "interface_energy_J_per_m2": 0.79, "interface_energy_with_no_reservoir_J_per_m2": 2.47, "values_are": "means over the cells", "cells_without_a_result": 0, "barrier_standard_error_eV": 0.14, "barrier_standard_error_is": "from the 0.14 eV by which such a contact's cells usually scatter", "chemical_potentials_against_the_elements_eV": {"In": -0.36, "Al": -1.1, "P": -0.36, "Hf": -1.29, "Ni": -0.65, "Si": -0.65}, "cells": [{"contact_face": "(001)", "contact_strains_percent": [-3.6, -3.6], "area_angstrom2": 64.4, "formula": "Al16Hf20In16Ni32P37Si30", "electron_barrier_eV": 1.06, "hole_barrier_eV": 1.17, "interface_energy_J_per_m2": 0.79, "rough_electron_barriers_at_the_semiconductors_upper_and_lower_faces_from_the_field_in_its_middle_eV": [0.97, 1.15], "k_mesh": [4, 4, 1], "largest_force_eV_per_angstrom": 0.117, "relaxation_settled": true, "thickest_mixed_layer_angstrom": 0.0, "contact_atoms": 82, "contact_atoms_over_3.6_angstrom_from_the_semiconductors": 61, "structure_from_the_learned_potential": {"lattice_angstrom": [[8.024, 0.0, 0.0], [0.0, 8.024, 0.0], [-2.44, -3.579, 41.228]], "species": ["Ni", "Ni", "Ni", "Ni", "Ni", "Ni", "Ni", "Ni", "Ni", "Ni", "Si", "Si", "Si", "Si", "Si", "Hf", "Hf", "Hf", "Hf", "Hf", "P", "P", "P", "P", "P", "In", "In", "In", "In", "P", "P", "P", "P", "Al", "Al", "Al", "Al", "P", "P", "P", "P", "In", "In", "In", "In", "P", "P", "P", "P", "Al", "Al", "Al", "Al", "P", "P", "P", "P", "In", "In", "In", "In", "P", "P", "P", "P", "Al", "Al", "Al", "Al", "P", "P", "P", "P", "In", "In", "In", "In", "P", "P", "P", "P", "Al", "Al", "Al", "Al", "P", "P", "P", "P", "Ni", "Ni", "Hf", "Hf", "Hf", "Hf", "Hf", "Si", "Si", "Si", "Si", "Si", "Ni", "Ni", "Ni", "Ni", "Ni", "Ni", "Ni", "Ni", "Ni", "Ni", "Si", "Si", "Si", "Si", "Si", "Hf", "Hf", "Hf", "Hf", "Hf", "Si", "Si", "Si", "Si", "Si", "Ni", "Ni", "Ni", "Ni", "Ni", "Ni", "Ni", "Ni", "Ni", "Ni", "Si", "Si", "Si", "Si", "Si", "Hf", "Hf", "Hf", "Hf", "Hf", "Si", "Si", "Si", "Si", "Si"], "cartesian_positions_angstrom": [[6.826, 6.417, -15.476], [5.221, 1.609, -15.475], [4.423, 7.219, -15.471], [7.623, 0.805, -15.471], [2.011, 8.024, -15.462], [2.813, 2.413, -15.458], [1.209, 5.611, -15.457], [6.023, 4.012, -15.451], [3.617, 4.815, -15.443], [0.406, 3.21, -15.442], [0.4, 7.227, -14.196], [3.622, 0.796, -14.195], [5.231, 5.633, -14.181], [6.817, 2.391, -14.179], [2.012, 4.012, -14.161], [7.644, 4.821, -13.06], [4.399, 3.208, -13.058], [1.213, 1.591, -12.981], [2.805, 6.439, -12.982], [6.021, 8.028, -12.988], [0.376, 7.229, -11.982], [3.639, 0.802, -11.981], [6.84, 2.492, -11.946], [5.203, 5.543, -11.948], [2.011, 4.016, -11.906], [1.769, 1.849, -9.99], [2.249, 6.189, -9.993], [5.953, 1.435, -9.676], [6.087, 6.596, -9.673], [3.852, 2.02, -8.383], [0.168, 6.018, -8.384], [7.964, 2.014, -8.218], [4.075, 6.022, -8.218], [8.026, 4.051, -7.01], [4.014, 3.988, -7.009], [0.04, 8.002, -6.984], [3.98, 0.034, -6.984], [6.022, 0.0, -5.714], [6.021, 4.012, -5.708], [2.01, 0.0, -5.666], [2.008, 4.012, -5.704], [6.018, 6.018, -4.14], [6.018, 2.006, -4.14], [2.006, 6.018, -4.14], [2.006, 2.006, -4.14], [0.0, 6.018, -2.588], [0.0, 2.006, -2.588], [4.012, 6.018, -2.588], [4.012, 2.006, -2.588], [0.0, 0.0, -1.294], [8.024, 4.012, -1.294], [4.012, 8.024, -1.294], [4.012, 4.012, -1.294], [6.018, 0.0, 0.0], [6.018, 4.012, 0.0], [2.006, 0.0, 0.0], [2.006, 4.012, 0.0], [6.018, 6.018, 1.552], [6.018, 2.006, 1.552], [2.006, 6.018, 1.552], [2.006, 2.006, 1.552], [0.0, 6.018, 3.104], [0.0, 2.006, 3.104], [4.012, 6.018, 3.104], [4.012, 2.006, 3.104], [0.0, 0.0, 4.398], [8.024, 4.012, 4.398], [4.012, 8.024, 4.398], [4.012, 4.012, 4.398], [6.028, -0.007, 5.696], [6.021, 3.992, 5.742], [1.997, 0.025, 5.655], [2.005, 3.988, 5.69], [2.002, 6.041, 7.162], [1.957, 1.987, 7.252], [6.034, 6.033, 7.276], [6.032, 1.96, 7.3], [3.959, 6.094, 8.744], [3.965, 1.922, 8.785], [0.076, 6.01, 8.792], [0.015, 1.948, 8.887], [3.92, 4.021, 9.863], [0.029, 4.036, 10.125], [0.084, 7.931, 10.198], [3.924, 8.009, 10.201], [5.907, 4.033, 11.188], [2.051, 3.754, 11.381], [6.031, 7.91, 11.39], [2.0, 7.903, 11.875], [6.534, 5.909, 12.219], [3.926, 4.564, 12.237], [1.237, 5.291, 13.371], [2.721, 2.083, 13.402], [4.354, 6.928, 13.423], [7.551, 0.389, 13.46], [6.013, 3.606, 13.654], [0.384, 2.832, 14.341], [5.126, 1.246, 14.382], [6.811, 6.027, 14.421], [3.612, 4.485, 14.445], [1.967, 7.662, 14.466], [1.98, 3.652, 15.764], [5.982, 7.664, 15.776], [1.16, 1.257, 15.806], [7.616, 4.428, 15.821], [6.792, 2.026, 15.823], [0.356, 6.842, 15.83], [2.788, 6.056, 15.836], [5.205, 5.263, 15.842], [3.575, 0.446, 15.842], [4.378, 2.846, 15.847], [5.999, 3.643, 17.158], [2.76, 2.056, 17.161], [7.588, 0.425, 17.159], [4.395, 6.866, 17.165], [1.187, 5.241, 17.161], [6.794, 6.049, 18.309], [3.589, 4.451, 18.31], [0.37, 2.84, 18.297], [5.183, 1.243, 18.299], [1.977, 7.656, 18.297], [5.993, 3.643, 19.451], [2.777, 2.04, 19.452], [7.594, 0.434, 19.451], [4.385, 6.858, 19.455], [1.178, 5.247, 19.453], [7.596, 4.446, 20.794], [4.386, 2.841, 20.79], [1.174, 1.236, 20.793], [5.991, 7.656, 20.795], [2.78, 6.052, 20.793], [5.19, 5.25, 20.794], [1.978, 3.643, 20.797], [6.793, 2.039, 20.795], [3.582, 0.437, 20.797], [0.373, 6.853, 20.795], [6.793, 6.051, 22.138], [3.584, 4.446, 22.132], [0.374, 2.84, 22.138], [5.189, 1.238, 22.137], [1.977, 7.656, 22.137], [7.594, 0.434, 23.284], [4.384, 6.854, 23.281], [1.176, 5.25, 23.283], [5.99, 3.643, 23.283], [2.782, 2.039, 23.281], [6.792, 6.054, 24.422], [3.583, 4.446, 24.412], [0.373, 2.836, 24.422], [5.19, 1.228, 24.42], [1.976, 7.662, 24.42]]}, "structure_relaxed_in_r2scan": {"lattice_angstrom": [[8.024, 0.0, 0.0], [0.0, 8.024, 0.0], [-2.431, -3.565, 41.242]], "species": ["Ni", "Ni", "Ni", "Ni", "Ni", "Ni", "Ni", "Ni", "Ni", "Ni", "Si", "Si", "Si", "Si", "Si", "Hf", "Hf", "Hf", "Hf", "Hf", "P", "P", "P", "P", "P", "In", "In", "In", "In", "P", "P", "P", "P", "Al", "Al", "Al", "Al", "P", "P", "P", "P", "In", "In", "In", "In", "P", "P", "P", "P", "Al", "Al", "Al", "Al", "P", "P", "P", "P", "In", "In", "In", "In", "P", "P", "P", "P", "Al", "Al", "Al", "Al", "P", "P", "P", "P", "In", "In", "In", "In", "P", "P", "P", "P", "Al", "Al", "Al", "Al", "P", "P", "P", "P", "Ni", "Ni", "Hf", "Hf", "Hf", "Hf", "Hf", "Si", "Si", "Si", "Si", "Si", "Ni", "Ni", "Ni", "Ni", "Ni", "Ni", "Ni", "Ni", "Ni", "Ni", "Si", "Si", "Si", "Si", "Si", "Hf", "Hf", "Hf", "Hf", "Hf", "Si", "Si", "Si", "Si", "Si", "Ni", "Ni", "Ni", "Ni", "Ni", "Ni", "Ni", "Ni", "Ni", "Ni", "Si", "Si", "Si", "Si", "Si", "Hf", "Hf", "Hf", "Hf", "Hf", "Si", "Si", "Si", "Si", "Si"], "cartesian_positions_angstrom": [[6.824, 6.422, -15.479], [5.219, 1.608, -15.483], [4.425, 7.226, -15.486], [7.62, 0.804, -15.483], [2.011, 8.027, -15.464], [2.813, 2.415, -15.456], [1.206, 5.613, -15.452], [6.022, 4.014, -15.454], [3.611, 4.814, -15.454], [0.408, 3.214, -15.455], [0.399, 7.232, -14.201], [3.622, 0.797, -14.203], [5.22, 5.638, -14.205], [6.822, 2.391, -14.206], [2.01, 4.013, -14.166], [7.635, 4.832, -13.048], [4.408, 3.199, -13.045], [1.208, 1.583, -12.971], [2.812, 6.444, -12.968], [6.023, 8.027, -12.988], [0.383, 7.218, -11.957], [3.635, 0.812, -11.961], [6.852, 2.474, -11.938], [5.194, 5.554, -11.937], [2.013, 4.016, -11.879], [1.748, 1.854, -9.997], [2.27, 6.172, -9.995], [5.939, 1.426, -9.692], [6.102, 6.602, -9.69], [3.843, 2.011, -8.388], [0.174, 6.014, -8.387], [7.952, 2.01, -8.223], [4.088, 6.017, -8.222], [8.024, 4.047, -7.009], [4.015, 3.979, -7.009], [0.039, 7.998, -6.99], [3.976, 0.028, -6.989], [6.02, 0.0, -5.712], [6.019, 4.012, -5.701], [2.007, 0.0, -5.663], [2.007, 4.012, -5.698], [6.018, 6.018, -4.14], [6.018, 2.006, -4.14], [2.006, 6.018, -4.14], [2.006, 2.006, -4.14], [0.0, 6.018, -2.588], [0.0, 2.006, -2.588], [4.012, 6.018, -2.588], [4.012, 2.006, -2.588], [0.0, 0.0, -1.294], [8.024, 4.012, -1.294], [4.012, 8.024, -1.294], [4.012, 4.012, -1.294], [6.018, 0.0, 0.0], [6.018, 4.012, 0.0], [2.006, 0.0, 0.0], [2.006, 4.012, 0.0], [6.018, 6.018, 1.552], [6.018, 2.006, 1.552], [2.006, 6.018, 1.552], [2.006, 2.006, 1.552], [0.0, 6.018, 3.104], [0.0, 2.006, 3.104], [4.012, 6.018, 3.104], [4.012, 2.006, 3.104], [0.0, 0.0, 4.398], [8.024, 4.012, 4.398], [4.012, 8.024, 4.398], [4.012, 4.012, 4.398], [6.023, -0.022, 5.699], [6.02, 3.988, 5.751], [1.996, 0.016, 5.662], [2.003, 3.987, 5.701], [1.992, 6.037, 7.178], [1.951, 1.973, 7.258], [6.036, 6.026, 7.294], [6.024, 1.941, 7.3], [3.953, 6.109, 8.757], [3.958, 1.934, 8.798], [0.071, 5.966, 8.816], [0.004, 1.873, 8.887], [3.886, 4.036, 9.876], [-0.006, 3.948, 10.101], [0.026, 7.872, 10.241], [3.989, 8.018, 10.219], [5.885, 4.086, 11.201], [1.99, 3.733, 11.372], [6.026, 7.952, 11.41], [2.033, 7.848, 12.036], [6.6, 5.953, 12.221], [3.88, 4.533, 12.248], [1.253, 5.287, 13.375], [2.734, 2.105, 13.388], [4.405, 6.907, 13.432], [7.577, 0.402, 13.445], [6.014, 3.644, 13.649], [0.38, 2.833, 14.359], [5.127, 1.278, 14.399], [6.849, 6.046, 14.442], [3.619, 4.492, 14.483], [1.978, 7.68, 14.471], [1.986, 3.666, 15.752], [5.989, 7.684, 15.753], [1.173, 1.269, 15.795], [7.632, 4.441, 15.822], [6.793, 2.037, 15.814], [0.367, 6.866, 15.826], [2.793, 6.073, 15.812], [5.226, 5.294, 15.829], [3.578, 0.462, 15.829], [4.38, 2.871, 15.856], [6.012, 3.661, 17.144], [2.76, 2.065, 17.15], [7.596, 0.443, 17.144], [4.398, 6.889, 17.147], [1.2, 5.261, 17.15], [6.801, 6.065, 18.299], [3.597, 4.467, 18.299], [0.378, 2.855, 18.299], [5.194, 1.258, 18.29], [1.984, 7.672, 18.315], [6.0, 3.66, 19.456], [2.783, 2.057, 19.457], [7.602, 0.446, 19.455], [4.397, 6.875, 19.458], [1.189, 5.265, 19.46], [7.607, 4.459, 20.782], [4.392, 2.855, 20.775], [1.182, 1.252, 20.79], [5.999, 7.673, 20.792], [2.79, 6.069, 20.788], [5.201, 5.266, 20.781], [1.983, 3.658, 20.795], [6.799, 2.051, 20.781], [3.589, 0.452, 20.783], [0.383, 6.87, 20.788], [6.803, 6.065, 22.121], [3.595, 4.461, 22.109], [0.376, 2.852, 22.124], [5.193, 1.253, 22.121], [1.987, 7.672, 22.124], [7.602, 0.449, 23.262], [4.395, 6.868, 23.26], [1.182, 5.262, 23.258], [5.997, 3.659, 23.26], [2.788, 2.056, 23.262], [6.804, 6.067, 24.434], [3.594, 4.462, 24.417], [0.376, 2.853, 24.437], [5.199, 1.248, 24.433], [1.982, 7.677, 24.432]]}}], "notes_on_the_results": {"notes": ["in cell 1 the two interfaces together are rich in the semiconductor's anions, as the search could choose among a face's endings and add atoms; a real contact with fewer to draw on could have another barrier", "the search could add or remove atoms at the chemical potentials given, as if from a reservoir, and the interface energy includes what that gained; had the two crystals been their only source, with pure elements left over or the alloy's proportions shifted, the same cells would give 2.47 J/m², or less if those elements reacted in turn", "along (001) this ordered alloy is a stack of pure planes, and the search tried only three of each face's four endings, so which parent compound's layer meets the contact, and a surplus of up to a plane, may come from that limit or from only a slight preference"]}, "run_times": ["structure search with the learned potential PET-MAD (151 atoms): 900 s on 16 vCPUs (AMD EPYC).", "r²SCAN relaxation in our DFT code (151 atoms): 306 s on 16 vCPUs (AMD EPYC).", "r²SCAN single point in our DFT code (151 atoms): 1,309 s on 16 vCPUs (AMD EPYC)."]}